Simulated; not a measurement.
{"formula": "YbCuSb", "space_group": "P6_3/mmc", "property": "optical response and colour of a metal", "method": {"name": "r²SCAN", "program": "dft", "known_error": "In our tests on 21 metals, its reflectance near 633 nm missed the measured one by 4 percentage points in the median, but by 19 to 28 in copper, TiN and AuAl₂, and in an earlier test by 38 in VN."}, "notes": ["The spectrum is that of independent particles, without local fields or spin–orbit coupling. The free electrons' damping isn't calculated, but taken as 0.1 eV. The transitions between bands are smeared by 0.1 eV, and their lifetimes, which would smooth peaks and dips, are left out.", "A reflectance is a flat surface's at normal incidence, and the colour is that of its mirror reflection in daylight. They and ε are means over polarisations. The film is free-standing and has that mean ε, and the sunlight is AM1.5G. The sphere is far smaller than the wavelength, and a value for a range is a mean over photon energy.", "r²SCAN puts the filled d bands of Cu too high, so any transitions from them begin too low, in a true metal by some tenths of an eV. Correlation, which makes the electrons of a narrow f band heavier, is left out, so the real plasma energies are probably lower. r²SCAN misplaces the f levels of Yb, so the transitions from or to them are unreliable.", "The lowest plasmon is taken as the first energy at which ε₁ rises through zero with an ε₂ under 2, or under 5 if that zero is sharp. The strongest peak of energy loss can lie far higher. Over 8 eV ε₁ often grazes zero, so the plasmon can be many eV wide, and another zero could have counted. Its energy hasn't been tested against measurement.", "The remaining notes are on the crystal's structure and ground state.", "r²SCAN binds trivalent Yb too weakly, by about 0.6 eV for each Yb atom beyond its usual error, and divalent YbCl₂ by 0.4, in our tests against measurement."], "caution": "The crystal's structure or ground state is in some doubt; see the notes after the results.", "structure": {"cell": {"a": 4.425, "c": 7.894}, "sites": [["Yb", "2a", 0, 0, 0], ["Cu", "2c", "1/3", "2/3", 0.25], ["Sb", "2d", "1/3", "2/3", 0.75]], "relaxed_in": "r²SCAN", "starting_structure": "a calculated one from the Materials Project"}, "values": {"unscreened_plasma_energy_of_free_electrons_eV": 2.02, "least_unscreened_plasma_energy_over_polarisations_eV": 1.02, "polarisation_of_plasmon_and_onset": "across c", "lowest_plasmon_eV": 13.6, "interband_onset_eV": null, "reflectance_percent": {"450 nm": 52, "550 nm": 54, "633 nm": 49, "650 nm": 47}, "permittivity_at_633_nm": {"ε1": 22, "ε2": 19}, "interband_ε2": {"0.5 eV": 19, "0.75 eV": 18, "1 eV": 13, "1.25 eV": 5.2, "1.5 eV": 4.0, "2 eV": 21, "3 eV": 12, "5 eV": 7.9}, "colour_CIELAB": {"L*": 78, "a*": -4, "b*": 1, "C*": 4}, "sunlight_absorbed_by_an_opaque_piece_percent": 56, "daylight_through_a_10_nm_film_percent": 19, "width_of_hyperbolic_range_eV": 0.0, "absorption_of_a_small_sphere_in_water_um2_per_um3": {"400 to 700 nm": 12, "700 to 1350 nm": 4.1}, "mean_interband_ε2_from_800_to_2500_nm": 12}, "ground_state": {"method": "r²SCAN", "program": "dft", "energy_above_hull_meV_per_atom": 0, "magnetic_order": "none"}, "notes_on_the_results": {"notes": ["The free electrons' plasma energy is 2.02 eV (2.4 across c and 1.0 along c). The plasmon is given for light polarised across c, where the crystal conducts best. That polarisation's ε₁ first rises through zero at 0.61 eV, but with an ε₂ of 21 that is too damped to count as a plasmon. The lowest zero that is sharp, or has little loss, is the plasmon at 13.60 eV.", "Up to 8 eV, the mean ε₂ of the transitions between bands has local peaks of 24 at 2.2 eV and 7.1 at 6.2 eV. For light polarised across c, the ε₂ of the transitions between bands is already over 1 at 0.3 eV, the lowest energy that is looked at, so no onset is given. A clear window, in which it stays under 1 just above the plasmon, is looked for only where the plasmon lies under 5 eV.", "At 633 nm, by axis, ε is 21 + 12i across c and 25 + 33i along c. Depending on the polarisation, it reflects 45% across c and 57% along c, a contrast of 12 points.", "Between 0.5 and 5 eV, a small sphere of it in water absorbs with its most prominent peak at 1.10 eV, where its cross-section for each volume is 7.6 μm² per μm³ and ε is 3.3 + 9.6i for the polarisation that absorbs most. By 5 eV that cross-section has risen further, to 61. The sphere's plasmon needs ε₁ near −3.5 and a small ε₂.", "From 4.97 eV to 6.24 eV, ε₁ is negative for one polarisation and positive for another, and that is the widest of several such stretches. But to count as hyperbolic it has to be larger in size than ε₂ in both, and no such range is 0.05 eV wide. Within that stretch it comes nearest at 5.52 eV, where ε is −2.9 + 6.8i across c and 1.7 + 3.7i along c.", "The remaining notes are on the crystal's structure and ground state.", "The crystal's relaxation began in space group P6_3mc with 6 atoms in the primitive cell, and ended within 0.03 Å of the higher symmetry of space group P6_3/mmc.", "r²SCAN puts ytterbium's filled 4f states too high, which often closes a gap. In that functional the crystal's electrons nearly fill whole bands, so the real one may well be a semiconductor.", "Spin–orbit coupling takes the ground state's density of states at the Fermi level from 0.25 to 1.56 per eV per atom. So large a change may come from a sharp peak, and is then unreliable."]}, "run_times": {"this_property": ["r²SCAN single point with independent-particle optics (6 atoms, 600 k-points, 49 empty bands): 35 min on 4 vCPUs (AMD EPYC)."]}}